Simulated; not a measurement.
{"formula": "CaY3Ir", "space_group": "P2_1/m", "property": "magnetic ground state among collinear orders", "method": {"name": "r²SCAN", "program": "dft", "known_error": "On metals with no moment on V to Ni or in an f shell in our tests, it told rightly whether a magnet has a net moment or is an antiferromagnet in 4 of 7, gave moments to 7 of 18 that have no magnetic order, and made weak magnets' moments several times too large. Its competing phases and elements may have used any of our builds. Put on one zero, their energies agreed within 0.13 meV per atom in nine of ten, but about one magnetic run in fifty ended in another state."}, "notes": ["The moments are spins alone, and a site's is that within a sphere whose radius is about 0.4 of its atom's shortest bond.", "A label such as Y3 counts that element's sites, in the structure's order.", "The values with spin–orbit coupling rest on a further run, with no atom moved and the spins started along c. All the others leave it out.", "The polarisation is averaged over about 0.1 eV."], "caution": "Some of these results are doubtful; see the notes after them.", "values": {"magnetic_order": "ferromagnetic", "kind_of_order_is_decided_in_this_method": false, "net_moment_μB_per_formula_unit": 0.51, "magnetisation_T": 0.039, "site_moments_μB": {"Y3": 0.1, "Y1": 0.09}, "spin_polarisation_at_fermi_level_percent": 3, "with_spin_orbit": {"net_spin_moment_μB_per_formula_unit": 0.47}, "without_it_on_the_same_k_points": {"net_spin_moment_μB_per_formula_unit": 0.47}, "list_of_orders": [{"order": "parallel spins", "energy_meV_per_magnetic_atom": 0}, {"order": "no moments", "energy_meV_per_magnetic_atom": 14.6}]}, "structure": {"cell": {"a": 9.066, "b": 3.763, "c": 9.27, "beta": 105.1}, "sites": [["Ca", "2e", 0.0243, 0.25, 0.1852], ["Y", "2e", 0.2, 0.25, 0.5844], ["Y", "2e", 0.3396, 0.25, 0.976], ["Y", "2e", 0.5957, 0.25, 0.6664], ["Ir", "2e", 0.5956, 0.25, 0.2357]], "relaxed_in": "r²SCAN", "starting_structure": "a calculated one from the Alexandria database"}, "ground_state": {"method": "r²SCAN", "program": "dft", "energy_above_hull_meV_per_atom": 48}, "notes_on_the_results": {"notes": ["A rougher run with slight opposed spins ended close enough in energy to parallel spins that those may not be the lowest, so the kind of order isn't decided.", "By their coarse meshes of k-points, the list's energies can be several meV off.", "The crystal's relaxation began in space group P-1 with 10 atoms in the primitive cell, and ended within 0.03 Å of the higher symmetry of space group P2_1/m.", "DFT often gives a metal weak moments that the real one lacks, so this one's may not be real.", "This is the lowest state found from eight collinear starts. The list's distances and energies, per magnetic atom, are from rougher runs with fewer k-points, on the structure relaxed from parallel spins. With the two compared states relaxed and with the full k-points, the best other state lies 15.7 meV per magnetic atom higher. One rougher run, whose opposed spins are slight within the atomic spheres, ended 4.6 meV per magnetic atom above parallel spins, and isn't counted among the other states. So parallel spins may lead by less or not at all. The atoms that count as magnetic here are 2/3 of the Y."]}}